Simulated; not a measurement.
{"material": "amorphous SiO₂/largely crystalline HfO₂ with an oxide layer of 75% Al and 25% Po", "family": "dipole layers between amorphous silica and largely crystalline hafnia", "design": {"dopant": "Po", "codopant": "Al", "share": 75}, "added_cations_1e14_per_cm2": {"Al": 5.44, "Po": 1.81}, "method": "Learned potentials made this structure. NEP89 quenched the two films, and PET-MAD relaxed them, and then, with every mass set to 25 u, melted the middle of the stack at 5000 K, held it at 3200 K for 4.5 ps, cooled it to 1400 K in 9 ps and then to 100 K, and relaxed it. r²SCAN at 500 eV (PAW, Γ point, dipole correction) then relaxed it for up to 12 steps, towards 0.12 eV/Å. Atoms tagged 0 stayed where the potentials put them, and those tagged 2 moved as one body. The undoped stacks' and crystalline oxides' values were calculated beforehand in the DFT code, with the same PAW files. A threshold shift is the vacuum step of a blank, which is the same stack with a layer of HfO₂, less this stack's.", "check_against_measurements": "This method missed its check: for six elements, differences between mean shifts were 0.32 V off, where 0.25 was allowed and predicting no change gives 0.44. That supports a large change's direction, and not its size. The other quantities are unchecked. Measured with Al alone, in other stacks: +40 mV for each 10¹⁴/cm² (Suarez-Segovia et al., IEEE Electron Device Letters), and +0.12 V for 0.56 nm of its oxide (Zheng et al., IEEE Transactions on Electron Devices, 2022). No measured shift was compared for Po.", "limits": "There is no silicon channel, gate metal or fixed charge, and the layer was put at the interface by hand. The potentials have no explicit long-range electrostatics. PET-MAD's energies favour large dipoles more than r²SCAN's do, so it probably exaggerates differences between layers. The slab's free faces can set its gap. The melt's height is fixed by an assumed volume for each oxide, which the added thickness mostly repeats.", "note": "This is one small glass. Its step scatters from glass to glass by 0.6 to 1.2 V, depending on the layer, so only the mean of many is a prediction. A state's shares are as the DFT code divides it among the atoms, and another division would give other shares.", "zero_of_the_shifts": "The blank only adds HfO₂ to HfO₂, which should shift nothing, yet its vacuum step lies 0.26 ± 0.05 V from that of the stack with no layer, for an unknown cause. So the zero of these shifts is unsure by about that much, and those from the blank were mostly more negative than the measured ones.", "threshold_shift_of_all_cells_V": {"mean": -0.368, "standard_error": 0.079, "cells": 126, "mean_from_the_stack_with_no_layer": -0.106}, "r2SCAN": {"vacuum_step_hafnia_less_silica_eV": -0.284, "slab_gap_eV": 3.599, "highest_filled_state_shares": {"O": 0.95, "Si": 0.0, "Hf": 0.05, "Al": 0.0, "Po": 0.0}, "lowest_empty_state_shares": {"O": 0.46, "Si": 0.01, "Hf": 0.09, "Al": 0.01, "Po": 0.44}, "threshold_shift_V": -0.887, "largest_force_left_eV_per_angstrom": 1.293, "dopants": {"Al": {"effective_coordination_number": 3.93, "oxygen_bond_angstrom": 1.763, "share_of_its_oxygens_on_Si": 0.45, "share_of_its_oxygens_on_Hf": 0.64}, "Po": {"effective_coordination_number": 3.45, "oxygen_bond_angstrom": 2.044, "share_of_its_oxygens_on_Si": 0.14, "share_of_its_oxygens_on_Hf": 0.71}}, "Si_O_Si_bridges": 40, "oxygens_on_one_Si": 15, "O_O_bonds": 0}, "structure_from_the_learned_potentials": {"cell_angstrom": [10.5, 10.5, 29.0], "elements": "O O O O O Si Si O O O O O O O Si O O Si O O O Si Si Si Si O O Si O O O Si O Si O O O O O O O Si O O O Si O Si O O Si Si O O Si O Si O O Si Si O O O Si O Si O O Si O Si Hf Hf Hf Hf Hf O O O O Hf O O Hf O Hf Hf Hf O O O O Hf O Hf O O O O O O O O O O O O O O O Hf Hf O Hf O Hf O O O Hf O Hf O O O O Hf O Hf O Hf Hf Hf O O O O O O O O O Hf O O O O O O Al O O Al O O Al Al Al O O Al Po O Po", "tags": "111011110011111000011110100010110000011011011000010000010010110001100001212121212122212122111222111222212211211212212212111122111111212212212211111111111111111111111", "positions_angstrom": [[5.191, 5.663, 16.919], [2.375, 7.613, 10.573], [0.388, 8.841, 12.198], [6.349, 4.383, 5.912], [6.827, 9.211, 9.096], [5.625, 0.556, 12.666], [2.788, 0.03, 12.209], [4.535, 7.575, 15.082], [3.03, 7.819, 6.264], [0.044, 4.913, 8.642], [10.39, 0.423, 9.936], [2.982, 9.065, 12.906], [6.574, 1.753, 13.268], [6.504, 5.126, 11.757], [7.133, 2.844, 14.399], [4.617, 9.996, 6.433], [5.6, 1.878, 5.918], [1.66, 4.864, 8.699], [2.139, 3.711, 7.666], [7.977, 5.519, 16.165], [4.026, 0.966, 12.689], [9.312, 1.489, 10.498], [2.467, 8.896, 9.63], [7.954, 4.515, 6.176], [5.647, 6.14, 10.898], [3.749, 8.804, 8.613], [10.024, 2.492, 7.598], [2.183, 3.877, 6.046], [4.721, 7.033, 11.842], [4.959, 3.397, 7.991], [1.458, 0.588, 13.084], [4.053, 6.567, 16.225], [3.728, 3.622, 5.616], [8.817, 10.15, 6.312], [9.662, 0.844, 5.581], [1.021, 2.878, 5.45], [1.15, 9.013, 8.611], [4.766, 5.319, 9.758], [6.633, 6.847, 9.814], [2.187, 6.271, 8.103], [10.289, 5.688, 14.911], [2.658, 3.562, 11.384], [5.723, 0.973, 8.391], [9.416, 8.404, 9.949], [2.657, 10.238, 10.606], [6.803, 7.678, 8.463], [1.872, 5.429, 5.637], [10.202, 9.527, 9.095], [5.679, 7.827, 7.294], [1.522, 2.436, 11.419], [5.149, 3.364, 6.364], [10.038, 2.383, 5.97], [9.385, 9.998, 7.814], [8.171, 4.303, 7.792], [5.798, 0.552, 6.809], [4.025, 2.892, 10.607], [9.48, 3.697, 8.54], [8.848, 3.365, 5.43], [5.779, 0.235, 11.06], [4.233, 8.568, 7.099], [6.516, 0.19, 9.632], [9.343, 3.039, 9.994], [7.244, 10.468, 6.429], [8.555, 5.945, 5.66], [9.135, 7.288, 6.379], [2.298, 4.57, 10.124], [4.493, 3.83, 9.424], [8.223, 7.359, 7.738], [0.26, 7.228, 6.557], [1.817, 6.752, 6.592], [8.934, 8.699, 5.578], [0.588, 1.966, 12.701], [0.926, 1.254, 23.134], [2.251, 3.133, 17.727], [3.52, 3.004, 22.049], [9.888, 8.204, 19.313], [8.768, 6.504, 22.026], [3.5, 2.86, 19.946], [2.404, 4.753, 21.753], [6.923, 3.88, 18.009], [7.649, 4.755, 21.741], [1.598, 4.912, 14.378], [4.891, 3.008, 23.522], [7.333, 9.998, 23.559], [6.185, 1.253, 23.145], [9.101, 9.975, 19.95], [3.521, 6.506, 22.046], [9.481, 4.021, 15.784], [8.766, 10.004, 22.025], [2.077, 3.002, 23.57], [7.244, 7.031, 13.896], [0.787, 2.825, 19.207], [3.682, 6.748, 19.964], [6.185, 4.754, 23.142], [10.135, 3.004, 23.501], [0.93, 4.752, 23.136], [1.864, 9.445, 15.791], [7.003, 8.649, 15.829], [1.058, 3.579, 16.153], [4.93, 1.26, 21.564], [4.931, 8.254, 21.562], [7.334, 6.504, 23.557], [2.076, 6.504, 23.562], [0.788, 9.604, 18.613], [7.65, 8.254, 21.738], [10.177, 1.258, 21.544], [6.565, 9.17, 18.593], [8.844, 3.163, 19.968], [10.178, 8.258, 21.546], [1.95, 6.829, 13.484], [3.817, 9.883, 19.737], [6.187, 8.252, 23.141], [7.768, 5.766, 18.224], [7.333, 3.005, 23.559], [0.929, 8.255, 23.133], [6.388, 6.626, 19.301], [3.518, 10.007, 22.045], [4.889, 10.007, 23.517], [3.356, 7.539, 17.517], [2.075, 10.005, 23.566], [2.61, 9.721, 17.536], [9.0, 6.299, 19.853], [4.387, 1.352, 19.207], [8.922, 7.596, 17.586], [10.136, 6.505, 23.5], [4.89, 6.506, 23.522], [9.017, 1.392, 18.023], [5.156, 8.071, 19.565], [2.886, 5.555, 15.756], [1.222, 8.663, 14.067], [4.23, 2.895, 17.469], [0.087, 4.729, 19.498], [8.767, 3.005, 22.026], [10.418, 0.962, 19.312], [2.402, 1.256, 21.751], [10.178, 4.752, 21.548], [9.569, 4.589, 17.803], [2.405, 8.258, 21.752], [4.928, 4.759, 21.563], [2.338, 1.104, 18.11], [10.134, 10.01, 23.499], [7.649, 1.254, 21.747], [9.809, 8.502, 14.559], [8.594, 7.342, 15.582], [6.38, 1.432, 18.814], [9.623, 1.546, 12.102], [8.012, 4.119, 13.798], [5.902, 9.691, 13.469], [4.577, 10.438, 17.212], [5.87, 3.314, 15.268], [5.988, 8.231, 14.393], [9.09, 6.369, 12.078], [2.001, 4.906, 18.544], [7.809, 2.511, 18.724], [0.478, 3.167, 13.748], [8.309, 2.365, 15.447], [2.494, 6.528, 18.775], [3.051, 7.416, 12.153], [5.527, 3.917, 16.857], [0.898, 6.896, 19.328], [2.813, 4.351, 12.74], [7.716, 5.579, 12.901], [8.991, 8.367, 11.965], [7.879, 0.974, 10.001], [6.646, 10.442, 17.107]]}, "structure_after_r2SCAN": {"cell_angstrom": [10.5, 10.5, 29.0], "elements": "O O O O O Si Si O O O O O O O Si O O Si O O O Si Si Si Si O O Si O O O Si O Si O O O O O O O Si O O O Si O Si O O Si Si O O Si O Si O O Si Si O O O Si O Si O O Si O Si Hf Hf Hf Hf Hf O O O O Hf O O Hf O Hf Hf Hf O O O O Hf O Hf O O O O O O O O O O O O O O O Hf Hf O Hf O Hf O O O Hf O Hf O O O O Hf O Hf O Hf Hf Hf O O O O O O O O O Hf O O O O O O Al O O Al O O Al Al Al O O Al Po O Po", "tags": "111011110011111000011110100010110000011011011000010000010010110001100001212121212122212122111222111222212211211212212212111122111111212212212211111111111111111111111", "positions_angstrom": [[5.447, 5.242, 16.431], [2.483, 7.381, 10.47], [0.452, 8.307, 12.205], [6.349, 4.383, 5.912], [6.872, 9.199, 9.037], [5.566, 0.162, 12.525], [2.666, -0.372, 12.357], [4.436, 6.991, 14.64], [3.03, 7.819, 6.264], [0.044, 4.913, 8.642], [10.375, 0.449, 9.881], [2.788, 8.633, 13.006], [6.647, 1.29, 12.973], [6.492, 4.783, 11.466], [7.25, 2.452, 13.977], [4.617, 9.996, 6.433], [5.6, 1.878, 5.918], [1.66, 4.864, 8.699], [2.139, 3.711, 7.666], [8.132, 4.961, 15.678], [3.967, 0.537, 12.763], [9.237, 1.453, 10.449], [2.458, 8.75, 9.626], [7.954, 4.515, 6.176], [5.683, 5.98, 10.762], [3.749, 8.804, 8.613], [10.024, 2.492, 7.598], [2.183, 3.877, 6.046], [4.87, 6.883, 11.859], [4.959, 3.397, 7.991], [1.387, 0.425, 12.99], [4.214, 6.183, 15.983], [3.728, 3.622, 5.616], [8.817, 10.15, 6.312], [9.662, 0.844, 5.581], [1.021, 2.878, 5.45], [1.15, 9.013, 8.611], [4.719, 5.317, 9.634], [6.676, 6.834, 9.8], [2.187, 6.271, 8.103], [10.666, 5.496, 14.652], [2.813, 3.114, 11.343], [5.723, 0.973, 8.391], [9.443, 8.406, 9.942], [2.574, 9.974, 10.724], [6.803, 7.678, 8.463], [1.872, 5.429, 5.637], [10.202, 9.527, 9.095], [5.679, 7.827, 7.294], [1.484, 2.28, 11.232], [5.149, 3.364, 6.364], [10.038, 2.383, 5.97], [9.385, 9.998, 7.814], [8.171, 4.303, 7.792], [5.798, 0.552, 6.809], [4.16, 2.702, 10.511], [9.48, 3.697, 8.54], [8.848, 3.365, 5.43], [5.579, 0.009, 10.906], [4.233, 8.568, 7.099], [6.471, 0.142, 9.584], [9.294, 3.019, 9.979], [7.244, 10.468, 6.429], [8.555, 5.945, 5.66], [9.135, 7.288, 6.379], [2.499, 4.269, 9.961], [4.272, 3.836, 9.364], [8.223, 7.359, 7.738], [0.26, 7.228, 6.557], [1.817, 6.752, 6.592], [8.934, 8.699, 5.578], [0.575, 1.754, 12.53], [0.664, 0.261, 22.703], [2.299, 2.333, 17.475], [3.259, 2.011, 21.618], [9.853, 7.409, 18.925], [8.507, 5.511, 21.594], [3.331, 1.914, 19.412], [2.142, 3.759, 21.322], [6.842, 3.236, 17.468], [7.387, 3.762, 21.31], [1.861, 4.388, 14.344], [4.63, 2.015, 23.091], [7.072, 9.005, 23.128], [5.924, 0.259, 22.714], [8.776, 9.044, 19.531], [3.26, 5.512, 21.615], [9.625, 3.528, 15.3], [8.505, 9.01, 21.594], [1.816, 2.008, 23.139], [7.194, 6.534, 13.547], [0.571, 1.817, 18.782], [3.482, 5.711, 19.475], [5.924, 3.76, 22.711], [9.874, 2.01, 23.07], [0.668, 3.758, 22.704], [1.709, 8.448, 15.661], [6.719, 8.014, 15.514], [1.155, 3.064, 15.876], [4.669, 0.267, 21.132], [4.669, 7.261, 21.131], [7.073, 5.511, 23.125], [1.815, 5.511, 23.131], [0.485, 9.14, 18.286], [7.388, 7.26, 21.307], [9.916, 0.264, 21.113], [6.227, 8.477, 18.446], [8.593, 2.211, 19.508], [9.917, 7.265, 21.115], [2.217, 6.144, 13.19], [3.441, 8.918, 19.422], [5.926, 7.258, 22.709], [7.78, 5.06, 17.793], [7.072, 2.012, 23.127], [0.668, 7.262, 22.702], [6.395, 5.722, 19.002], [3.257, 9.014, 21.614], [4.628, 9.014, 23.086], [3.717, 7.031, 17.352], [1.814, 9.011, 23.135], [2.33, 8.833, 17.441], [9.083, 5.431, 19.389], [4.205, 0.271, 18.933], [8.636, 7.006, 17.314], [9.875, 5.512, 23.069], [4.628, 5.512, 23.091], [8.526, 0.526, 17.538], [5.016, 7.037, 19.131], [2.851, 5.245, 15.949], [1.032, 7.598, 14.027], [4.019, 2.729, 16.724], [-0.122, 3.633, 19.117], [8.505, 2.011, 21.595], [9.878, 0.188, 18.931], [2.141, 0.263, 21.32], [9.916, 3.759, 21.117], [9.469, 3.77, 17.366], [2.143, 7.264, 21.321], [4.667, 3.765, 21.132], [2.408, 0.297, 17.604], [9.872, 9.016, 23.068], [7.388, 0.26, 21.316], [9.591, 7.988, 14.329], [8.354, 6.878, 15.31], [6.043, 0.808, 18.396], [9.57, 1.408, 12.041], [8.177, 3.66, 13.312], [5.917, 9.239, 13.187], [4.391, 9.7, 16.964], [5.946, 3.0, 14.714], [5.864, 7.672, 13.905], [9.127, 6.049, 11.802], [1.69, 4.093, 18.35], [7.49, 1.818, 18.229], [0.442, 2.984, 13.552], [8.416, 1.97, 15.027], [2.456, 5.638, 18.061], [3.137, 7.137, 12.073], [5.508, 3.463, 16.319], [1.042, 6.661, 18.267], [3.048, 3.674, 12.796], [7.787, 5.158, 12.538], [9.028, 8.054, 11.938], [7.798, 0.937, 10.022], [6.399, 9.666, 16.893]]}, "run_times": ["melt and quench of 2 cells with the learned potential PET-MAD, 64 runs (165 atoms): 3,810 to 7,407 s each on 4 vCPUs (AMD EPYC).", "r²SCAN relaxation, 127 runs (165 atoms): 298 to 1,766 s each on 16 vCPUs (AMD EPYC, Intel Xeon).", "HSE06 single point, 4 runs (165 atoms): 636 to 881 s each on 16 vCPUs (AMD EPYC, Intel Xeon)."]}